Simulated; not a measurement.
{"formula": "YbNb(PO4)2", "space_group": "C2/m", "property": "orbital make-up of the electronic states", "method": {"name": "r²SCAN, with Löwdin's projections of the states", "program": "our DFT code", "known_error": "In our tests on 61 crystals, our DFT code and VASP agreed within 0.05 eV on a centre and 1 point on a share nine times in ten, but another choice of orbitals often changes a share by 10 to 60% of itself, and typically moves a centre by 0.1 eV, or by 0.3 for an early metal's d and 0.7 for a metal's p."}, "notes": ["Our DFT code projects the states on free atoms' orbitals, made orthogonal by Löwdin's method, and our own script averages over energy, so counts and shares are approximate.", "The values leave out spin–orbit coupling.", "The remaining notes are on the crystal's structure and ground state.", "r²SCAN binds trivalent Yb too weakly, by about 0.6 eV for each Yb atom beyond its usual error, and divalent YbCl₂ by 0.4, in our tests against measurement. It also puts Yb's filled 4f levels too high, which narrows the gap of a compound of divalent Yb or closes it.", "r²SCAN can give a metal moments that are too large, or that the real one lacks, and can choose the wrong order."], "caution": "The crystal's structure or ground state is in some doubt; see the notes after the results.", "values": {"filled_shells": null, "shares_at_the_fermi_level_percent": null}, "structure": {"cell": {"a": 8.088, "b": 5.359, "c": 7.082, "beta": 91.77}, "sites": [["Yb", "2a", 0, 0, 0], ["Nb", "2c", 0, 0, 0.5], ["P", "4i", 0.3598, 0, 0.7379], ["O", "4i", 0.2421, 0, 0.5623], ["O", "4i", 0.2743, 0, 0.9236], ["O", "8j", 0.032, 0.2607, 0.2746]], "relaxed_in": "r²SCAN", "starting_structure": "a calculated one from the Alexandria database"}, "ground_state": {"method": "r²SCAN", "program": "our DFT code", "energy_above_hull_meV_per_atom": 84, "magnetic_order": "ferrimagnetic", "kind_of_order_is_decided_in_this_method": false}, "notes_on_the_results": {"notes": ["A run for this analysis departs from the ground state's: a moment differs by 1.39 μB. So one of the two isn't converged, or they are in different states. For that reason its figures, which follow, don't count as the crystal's values. Filled states per atom, of the shells that this analysis covers, with their centre, and in brackets their mean energies around the 10% and the 90% mark: Yb 5d, 0.8 electrons at −6.92 eV (−9.85 to −4.63); Yb 4f, 13.3 electrons at −0.86 eV (−1.20 to −0.48); Nb 4d, 2.9 electrons at −4.90 eV (−10.20 to −0.40); P 3p, 1.0 electrons at −8.73 eV (−9.80 to −6.15); O 2p, 5.0 electrons at −6.47 eV (−9.78 to −4.29). Energies are from the Fermi level, and states are counted down to −12 eV. A shell may have gaps between its marks, and a little weight in a distant band can pull either one far out. The d shell of Yb is wide enough to take in part of its neighbours' states, so its count can be too high.", "A run for this analysis departs from the ground state's: a moment differs by 1.39 μB. So one of the two isn't converged, or they are in different states. For that reason its figures, which follow, don't count as the crystal's values. States at the Fermi level, per eV and per atom of each element: Yb 5d 0.011, Yb 4f 5.117, Nb 4d 2.195, P 3p 0.027 and O 2p 0.068. So the states there are 63% Yb 4f, 27% Nb 4d, 1% P 3p, 7% O 2p and 2% in other orbitals. All the states, of both spins, per eV and atom: 0.673 at the Fermi level. Below it they average 0.199 over 0.3 eV and 0.817 over 1.5 eV, and above it 0.357 and 0.252. Within 1.5 eV of the Fermi level, and averaged over about 0.1 eV, that density is highest (3.10) at −0.95 eV, and stays above half of that from −1.08 to −0.83 eV. Unaveraged, it is under 0.002, as in a gap or a very light band, from about +0.58 to +0.93 eV.", "The remaining notes are on the crystal's structure and ground state.", "The magnetic order is undecided, since the lowest states are too close to rank with confidence.", "The ground state's Fermi level lies about 0.2 eV below a gap of about 0.3 eV, with 1 hole between them for every 12 atoms.", "With an open 4f shell on Yb, the crystal may really have a gap: in our tests r²SCAN left none in NaYbS₂, to which HSE06 gave 2.2 eV."]}, "run_times": {"this_property": ["Our DFT code, r²SCAN single point with density of states, 2 runs (12 atoms, 2,250-point k-mesh for the density of states, spin-polarised): 2.5 min (320 k-points) and 4.9 min (1,152 k-points) on 16 vCPUs (Intel Xeon)."]}}